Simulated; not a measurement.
{"formula": "Ba3CrS5", "space_group": "P6_3/mcm", "property": "phonon spectrum", "method": {"name": "harmonic phonons by finite displacements in r²SCAN", "program": "Our DFT code for the forces and phonopy 4.13 for the interpolation, with our own scripts for the force constants and sums", "known_error": "In our tests of r²SCAN, 11 of 136 crystals with a measured structure had an imaginary mode, and in 7 crystals whose lowest mode was at 20i to 73i cm⁻¹, VASP's lay within 9 cm⁻¹ of it."}, "notes": ["The force constants are from frozen waves at 4 distinct wavevectors, on a superlattice that is at least 12 Å across.", "Its magnetic state has less symmetry than its space group, as has any distortion that comes with it, which can split modes, and where it makes two kinds of one named point, the softer is listed.", "The electrons are smeared by 0.15 eV, which weakens any anomaly that comes from the Fermi surface.", "The zone's boundary is listed only where a wave doubles the cell.", "The forces are those of its calculated ferrimagnetic order at 0 K.", "The k-points can move a metal's low modes far: in our tests a denser mesh raised one by half in one metal, and made a large imaginary one real in another.", "The dispersion's lines are in the reciprocal axes of the conventional cell, and run from Γ up to the wave that doubles the primitive cell. A point with * is interpolated, which is least sure for the lowest branches, and can make a real mode imaginary. The moments make some equivalent directions unlike. Each line is only one of those, and its indices don't say which.", "A negative frequency is an imaginary one.", "The remaining notes are on the crystal's structure and ground state.", "Without a U, r²SCAN can turn an insulating sulfide or selenide with moments into a metal, as r²SCAN did GaV₄S₈ in our tests, though most such metals had no gap in HSE06 either.", "r²SCAN can give a metal moments that are too large, or that the real one lacks, and can choose the wrong order."], "caution": "Some of these results are doubtful; see the notes after them.", "values": {"has_imaginary_modes": true, "most_imaginary_frequency_cm-1": -141, "most_imaginary_at": "A", "highest_frequency_cm-1": 327, "optical_frequencies_at_gamma_cm-1": [54, 55, 63, 63, 82, 82, 87, 87, 92, 93, 93, 95, 95, 103, 118, 118, 121, 126, 133, 138, 179, 179, 181, 181, 182, 184, 184, 185, 193, 193, 204, 210, 210, 218, 218, 221, 221, 222, 225, 225, 235, 246, 258, 258, 266, 276, 280, 280, 295, 304, 304], "frequencies_at_zone_boundary_cm-1": {"A": [-141, -141, -133, -133, 56, 56, 56, 56, 73, 73, 73, 73, 83, 83, 99, 99, 99, 99, 110, 110, 110, 110, 136, 136, 136, 136, 156, 156, 185, 185, 185, 185, 192, 192, 192, 192, 215, 215, 215, 215, 236, 236, 264, 264, 264, 264, 266, 266, 276, 276, 276, 276, 290, 290], "L": [-139, -139, -137, -137, 60, 60, 65, 65, 69, 69, 73, 73, 85, 85, 87, 87, 97, 97, 108, 108, 117, 117, 139, 139, 142, 142, 153, 153, 187, 187, 188, 188, 189, 189, 193, 193, 213, 213, 216, 216, 236, 236, 260, 260, 263, 263, 266, 266, 277, 277, 279, 279, 289, 289], "M": [41, 41, 43, 55, 56, 56, 63, 74, 81, 81, 82, 87, 88, 92, 92, 97, 100, 105, 122, 129, 135, 136, 139, 173, 183, 184, 184, 185, 186, 189, 194, 196, 207, 209, 213, 213, 214, 216, 222, 223, 223, 226, 227, 235, 246, 253, 256, 267, 273, 278, 281, 295, 308, 327]}, "dispersion_cm-1": {"(ζ, 0, 0)": {"ζ = 0": [0, 0, 0, 54, 55, 63, 63, 82, 82, 87, 87, 92, 93, 93, 95, 95, 103, 118, 118, 121, 126, 133, 138, 179, 179, 181, 181, 182, 184, 184, 185, 193, 193, 204, 210, 210, 218, 218, 221, 221, 222, 225, 225, 235, 246, 258, 258, 266, 276, 280, 280, 295, 304, 304], "ζ = 1/4*": [23, 25, 43, 52, 58, 59, 63, 78, 81, 84, 85, 87, 87, 89, 92, 99, 101, 116, 121, 126, 134, 135, 137, 173, 179, 182, 185, 185, 185, 187, 194, 194, 200, 205, 210, 211, 216, 217, 222, 222, 223, 224, 226, 235, 246, 256, 257, 266, 274, 279, 280, 293, 306, 317], "ζ = 1/2": [41, 41, 43, 55, 56, 56, 63, 74, 81, 81, 82, 87, 88, 92, 92, 97, 100, 105, 122, 129, 135, 136, 139, 173, 183, 184, 184, 185, 186, 189, 194, 196, 207, 209, 213, 213, 214, 216, 222, 223, 223, 226, 227, 235, 246, 253, 256, 267, 273, 278, 281, 295, 308, 327]}, "(ζ, ζ, 0)": {"ζ = 0": [0, 0, 0, 54, 55, 63, 63, 82, 82, 87, 87, 92, 93, 93, 95, 95, 103, 118, 118, 121, 126, 133, 138, 179, 179, 181, 181, 182, 184, 184, 185, 193, 193, 204, 210, 210, 218, 218, 221, 221, 222, 225, 225, 235, 246, 258, 258, 266, 276, 280, 280, 295, 304, 304], "ζ = 1/3*": [45, 45, 46, 47, 47, 56, 63, 75, 75, 78, 87, 87, 87, 95, 95, 104, 104, 106, 113, 131, 131, 136, 136, 170, 184, 184, 186, 186, 194, 194, 196, 196, 202, 212, 212, 212, 216, 221, 222, 222, 222, 224, 224, 235, 246, 255, 255, 267, 274, 274, 278, 296, 321, 321], "ζ = 1/2": [41, 41, 43, 55, 56, 56, 63, 74, 81, 81, 82, 87, 88, 92, 92, 97, 100, 105, 122, 129, 135, 136, 139, 173, 183, 184, 184, 185, 186, 189, 194, 196, 207, 209, 213, 213, 214, 216, 222, 223, 223, 226, 227, 235, 246, 253, 256, 267, 273, 278, 281, 295, 308, 327]}, "(0, 0, ζ)": {"ζ = 0": [0, 0, 0, 54, 55, 63, 63, 82, 82, 87, 87, 92, 93, 93, 95, 95, 103, 118, 118, 121, 126, 133, 138, 179, 179, 181, 181, 182, 184, 184, 185, 193, 193, 204, 210, 210, 218, 218, 221, 221, 222, 225, 225, 235, 246, 258, 258, 266, 276, 280, 280, 295, 304, 304], "ζ = 1/4*": [-71, -66, -42, 33, 33, 61, 61, 78, 79, 79, 79, 79, 81, 96, 96, 98, 98, 98, 100, 118, 120, 122, 122, 127, 131, 162, 162, 178, 178, 185, 185, 188, 195, 195, 202, 202, 213, 213, 223, 223, 226, 237, 237, 243, 256, 261, 263, 263, 279, 279, 286, 291, 294, 294], "ζ = 11/24*": [-141, -136, -135, -126, 54, 54, 58, 58, 73, 73, 74, 74, 82, 85, 98, 98, 99, 99, 108, 110, 111, 113, 132, 132, 139, 139, 149, 162, 183, 183, 186, 186, 192, 192, 192, 192, 214, 214, 217, 217, 234, 237, 260, 260, 264, 267, 267, 268, 276, 276, 277, 277, 287, 293], "ζ = 1/2": [-141, -141, -133, -133, 56, 56, 56, 56, 73, 73, 73, 73, 83, 83, 99, 99, 99, 99, 110, 110, 110, 110, 136, 136, 136, 136, 156, 156, 185, 185, 185, 185, 192, 192, 192, 192, 215, 215, 215, 215, 236, 236, 264, 264, 264, 264, 266, 266, 276, 276, 276, 276, 290, 290]}}, "density_of_states": {"bin_width_cm-1": 20, "percent_of_modes": [0, 1, 4, 10, 12, 6, 7, 2, 4, 12, 9, 7, 5, 9, 5, 2, 0], "percent_imaginary": 4.3}, "mean_frequency_cm-1": null, "zero_point_energy_meV_per_atom": null, "vibrational_entropy_J_per_K_mol_atoms": null, "isochoric_heat_capacity_J_per_K_mol_atoms": null}, "structure": {"cell": {"a": 9.222, "c": 6.099}, "sites": [["Ba", "6g", 0.3813, 0, 0.25], ["Cr", "2b", 0, 0, 0], ["S", "4d", "1/3", "2/3", 0], ["S", "6g", 0.7899, 0, 0.25]], "relaxed_in": "r²SCAN", "starting_structure": "a measured one from the Crystallography Open Database"}, "ground_state": {"method": "r²SCAN", "program": "our DFT code", "energy_above_hull_meV_per_atom": 73, "magnetic_order": "ferrimagnetic"}, "notes_on_the_results": {"notes": ["The imaginary modes weren't calculated again with more k-points, although too few can make one where the bands are steep.", "There are imaginary modes at 2 of the 4 wavevectors that were calculated. The lowest calculated mode is 141i cm⁻¹ at A. It has 86% of its kinetic energy on S and 14% on Ba, and moves the atoms mostly along c. S moves furthest. So in r²SCAN the crystal would distort at 0 K, but that functional can invent such a mode in a magnetic metal. In our test it gave a stable ferromagnet (hcp Co) a mode of about 250i cm⁻¹ in two codes, where PBEsol has a real one at 266 cm⁻¹.", "The sums over the modes don't count as values, since they need every mode to be real. With every imaginary mode, which is 4.3% of all, taken as a real one of the same size, the sums over the zone give a mean frequency of 166 cm⁻¹, a zero-point energy of 30.8 meV per atom, and at 298 K an entropy of 34.8 and a heat capacity of 23.4 J/(K·mol of atoms).", "The remaining notes are on the crystal's structure and ground state.", "The crystal's relaxation began in space group P6_3cm with 18 atoms in the primitive cell, and ended within 0.03 Å of the higher symmetry of space group P6_3/mcm."]}, "run_times": {"this_property": ["Our DFT code, r²SCAN single point, 56 runs (spin-polarised): from 20 s (18 atoms, 96 k-points) to 2.7 min (36 atoms, 48 k-points) on 16 vCPUs (AMD EPYC), summing to 83 min.", "phonopy, phonon spectrum and thermal properties from given force constants (18 atoms): 2 s on 4 vCPUs (Intel Xeon).", "phonopy, phonon density of states from given force constants (18 atoms): 1 s on 4 vCPUs (Intel Xeon).", "phonopy, phonon dispersion from given force constants (18 atoms): 1 s on 4 vCPUs (Intel Xeon).", "Together these used 22 vCPU-hours."]}}